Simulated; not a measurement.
{"formula": "CoP", "space_group": "Pnma", "property": "the elastic constants, and the bulk, shear and Young's moduli, in a hybrid", "method": {"name": "small strains in a hybrid, starting from the crystal as relaxed in r²SCAN0", "program": "dft", "run_in": "r²SCAN0", "in_general": "The crystal is strained slightly along each independent direction, in the hybrid that relaxed it and its own magnetic order. Each cell's atoms are relaxed on a coarse k-mesh, and r²SCAN's change of stress on a fine one corrects for that, except in a magnetic or correlated insulator, or where a strain nearly closes r²SCAN's gap. The moduli are Hill's means at 0 K. The DFT code relaxes the crystal and each strained cell's atoms, and gives the stresses. Our own scripts combine them and fit the constants.", "caveats": ["Those differ slightly, which adds to the error of any difference between the runs, and can by itself fail a check."]}, "caution": "Some of these results are doubtful; see the notes after them.", "structure": {"cell": {"a": 5.031, "b": 3.228, "c": 5.655}, "sites": [["Co", "4c", -0.0054, 0.25, 0.2024], ["P", "4c", 0.1834, 0.25, 0.5698]], "relaxed_in": "r²SCAN0", "starting_structure": "a measured one from the Crystallography Open Database"}, "values": {"bulk_modulus_in_GPa": null, "shear_modulus_in_GPa": null, "Young's_modulus_in_GPa": null}, "notes_on_the_results": {"notes": ["There are no reliable elastic constants in r²SCAN0. A strained cell lies 1.1 meV per atom lower than it would if its stress were linear in the strain, so the stresses give no reliable elastic constants. That can happen where a strain lets an open shell's orbitals or spins settle into another state, or where the crystal is near an instability.", "A linear fit to the stresses all the same gives, in GPa, C₁₁ = 321, C₁₂ = 37.6, C₁₃ = 22.7, C₂₂ = 216, C₂₃ = 21.7, C₃₃ = 234, C₄₄ = 104, C₅₅ = 122, C₆₆ = 91.5 (atoms relaxed under strains of about 2%, x along a and y in the plane of a and b, averaged over magnetic domains). Hill's mean of those gives a bulk modulus of 102 GPa and a shear modulus of 108 GPa. These numbers may be far off, and don't count as results."]}, "run_times": {"this_calculation": ["r²SCAN relaxation in a fixed cell for the elastic constants, 18 runs (16 atoms, 704 k-points, spin-polarised): from 4.4 min to 23 min (both of those: 6 steps) on 16 vCPUs, summing to 2.9 h.", "r²SCAN0 relaxation in a fixed cell for the elastic constants, 9 runs (16 atoms, 24 k-points, spin-polarised): from 7.9 min (5 steps) to 56 min (8 steps) on 16 vCPUs, summing to 3.6 h.", "r²SCAN single point for the elastic constants, 34 runs (16 atoms, spin-polarised): from 10 s (24 k-points) to 26 s (36 k-points) on 4 vCPUs, summing to 10 min.", "r²SCAN single point for the elastic constants, 18 runs (16 atoms, 704 k-points, spin-polarised): 64 s to 4.7 min each on 16 vCPUs, summing to 42 min.", "r²SCAN0 single point for the elastic constants, 8 runs (16 atoms, 36 k-points, spin-polarised): 3.1 to 9.6 min each on 16 vCPUs, summing to 43 min.", "Together these used 128 vCPU-hours."]}}